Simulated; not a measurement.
{"formula": "Fe2Pt3Cu", "space_group": "P4/mmm", "property": "Bader charges", "method": {"name": "r²SCAN, with Bader's analysis of the density", "program": "our DFT code", "known_error": "In our tests on over 100 crystals, our DFT code's and VASP's mean charges of an element differed by 0.01 e in the median, and by about 0.3 e at most, in perchlorates, where our DFT code's match a calculation with all the electrons."}, "notes": ["Sites are numbered by element in the order of the structure's list, and are given only where an element's atoms differ by 0.05 e or more.", "A Bader charge is not an oxidation state: in a salt it's usually smaller, and in an alloy it also counts how the atoms share the space.", "Our own script averages the atoms' charges, and gives any maximum of the density on a bond between two like atoms of a non-metal or metalloid to those atoms.", "Electrons between the atoms, as in an electride, count as an atom's unless the density has a maximum there.", "The values leave out spin–orbit coupling.", "The remaining notes are on the crystal's structure and ground state.", "r²SCAN puts the magnetic metals Cr, Fe and Co too low in energy beside many of their compounds, so one that has been made can seem unstable, most of all where that element is among its competing phases.", "r²SCAN can give a metal moments that are too large, or that the real one lacks, and can choose the wrong order."], "values": {"mean_charges_e": {"Fe": 0.81, "Pt": -0.66, "Cu": 0.36}, "charges_of_unlike_sites_e": {"Pt1": -0.78, "Pt2": -0.6}, "mean_basin_volumes_Å3": {"Fe": 9.9, "Pt": 17.5, "Cu": 10.3}}, "structure": {"cell": {"a": 2.749, "c": 10.928}, "sites": [["Fe", "2g", 0, 0, 0.1696], ["Pt", "1c", 0.5, 0.5, 0], ["Pt", "2h", 0.5, 0.5, 0.3343], ["Cu", "1b", 0, 0, 0.5]], "relaxed_in": "r²SCAN", "starting_structure": "a calculated one from the Alexandria database"}, "ground_state": {"method": "r²SCAN", "program": "our DFT code", "energy_above_hull_meV_per_atom": 30, "magnetic_order": "ferromagnetic"}, "run_times": {"this_property": ["Our DFT code, r²SCAN single point with Bader charges (6 atoms, 1,296 k-points, spin-polarised): 79 s on 4 vCPUs (AMD EPYC)."]}}